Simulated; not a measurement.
{"formula": "Rb3Ca2NpS6", "space_group": "C2/m", "property": "electric field gradients and quadrupole couplings", "method": {"name": "r²SCAN+rVV10", "program": "dft", "known_error": "In our tests on 74 crystals, none a known magnet or with a U, 83 quadrupole couplings lay typically 10% from the measured ones, but small ones can be far off, and in four salts with nearly degenerate d orbitals Fe's Mössbauer splittings were mostly 1.6 to 3 times too large."}, "notes": ["The gradients are for atoms at rest. Vzz is the tensor's principal value of largest size. A coupling is the size of eQVzz/h, for the isotope's tabulated quadrupole moment Q (Stone, IAEA, INDC(NDS)-0833, 2021). A site's number counts its element's sites in the structure's order.", "Spin–orbit coupling is left out, which can move the gradients at and beside Np. In our tests it moved some heavy elements' by next to nothing, and Bi's in Bi₂Se₃ by over half.", "The gradients are those of the magnetic state, whose order, uneven filling of the orbitals or slight distortion can give a site a gradient or an asymmetry that the structure's symmetry forbids. Where it makes a site's atoms differ, the largest is given. An NQR line leaves out the hyperfine field of that order, which would split it.", "The remaining notes are on the crystal's structure and ground state.", "A partly filled 5f shell has several states in r²SCAN, and a calculation can end in one that is up to 0.1 eV per atom above the lowest, with another gap and another ranking of the magnetic orders.", "The ground state's moments on neptunium are the spins alone, without the orbital moments that spin–orbit coupling brings. The real moments on neptunium, and their order, may be quite different, or they may vanish.", "r²SCAN puts the filled 5f levels of neptunium too high and the empty ones too low, so the real gap may be much wider than r²SCAN's.", "r²SCAN+rVV10 can choose the wrong magnetic order, or give one to a crystal that really has none."], "caution": "The crystal's structure or ground state is in some doubt; see the notes after the results.", "structure": {"cell": {"a": 7.109, "b": 12.22, "c": 7.913, "beta": 107.11}, "sites": [["Rb", "2a", 0, 0, 0], ["Rb", "4g", 0, 0.3264, 0], ["Ca", "4h", 0, 0.166, 0.5], ["Np", "2d", 0, 0.5, 0.5], ["S", "4i", 0.254, 0, 0.695], ["S", "8j", 0.2208, 0.3449, 0.693]], "relaxed_in": "r²SCAN+rVV10", "starting_structure": "a calculated one from the Alexandria database"}, "values": {"sites": {"Rb1": {"Vzz_1e21_V_per_m2": -7.41, "asymmetry": 0.12, "Vzz_axis": "at 38° to its shortest bond (to S)", "isotope": "87Rb", "quadrupole_coupling_size_MHz": 23.9, "highest_NQR_line_MHz": 12.0}, "Rb2": {"Vzz_1e21_V_per_m2": -6.75, "asymmetry": 0.02, "Vzz_axis": "at 37° to its shortest bond (to S)", "isotope": "87Rb", "quadrupole_coupling_size_MHz": 21.8, "highest_NQR_line_MHz": 10.9}, "Ca": {"Vzz_1e21_V_per_m2": 1.05, "asymmetry": 0.16, "isotope": "43Ca", "quadrupole_coupling_size_MHz": 1.03, "highest_NQR_line_MHz": 0.221}, "Np": {"Vzz_1e21_V_per_m2": null}, "S1": {"Vzz_1e21_V_per_m2": 2.1, "asymmetry": 0.07, "isotope": "33S", "quadrupole_coupling_size_MHz": 3.52, "highest_NQR_line_MHz": 1.76}, "S2": {"Vzz_1e21_V_per_m2": 2.12, "asymmetry": 0.28, "isotope": "33S", "quadrupole_coupling_size_MHz": 3.56, "highest_NQR_line_MHz": 1.81}}}, "ground_state": {"method": "r²SCAN+rVV10", "program": "dft", "energy_above_hull_meV_per_atom": 18, "magnetic_order": "ferromagnetic", "kind_of_order_is_decided_in_this_method": false}, "notes_on_the_results": {"notes": ["In 10²¹ V/m², Vzz comes out as +6.69 (asymmetry 0.76) at Np. That isn't given as a value, since the f shell may be partly filled, and this calculation can't be relied on for which of its orbitals are filled.", "The remaining notes are on the crystal's structure and ground state.", "The magnetic order is undecided, since the lowest states are too close to rank with confidence.", "The magnetic order is in doubt, since the runs that ranked the orders may have filled the orbitals differently."]}, "run_times": {"this_property": ["r²SCAN+rVV10 single point with electric field gradients (12 atoms, 135 k-points, spin-polarised): 68 s on 16 vCPUs (Intel Xeon)."]}}